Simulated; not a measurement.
{"property": "XPS core-level shifts at a defect", "host": "α-Al₂O₃", "formula": "Al2O3", "space_group": "R-3c", "defect": "an interstitial Al", "symbol": "Al_i(-1)", "charge": -1, "series": ["Core-level shifts of the host's atoms around native defects in α-Al₂O₃"], "method": "Every value is calculated by DFT, and not measured, in the plane-wave PAW program VASP 6.6.1. The cell has 190 sites, on a lattice from r²SCAN in our DFT code, with one mean-value k-point, a cutoff of 410 eV and the PAW files Al_GW and O. The start is the lowest state of this charge in an earlier search of many sites, shapes and spins, in r²SCAN and HSE06. Its relaxation is in the meta-GGA r²SCAN, as a closed shell. That state's bonds, charges and core levels are used to choose at most three atoms, within 5.5 Å of the defect. On that structure, r²SCAN, the screened hybrid HSE06 and the GGA PBEsol give each one's binding energy as the difference of two total energies (ΔSCF), without and with a whole core hole. Its electron leaves the cell, the valence electrons relax, and the atoms and the other core electrons are held. The hole has no spin, and there is no spin–orbit coupling. Such an energy holds a constant of the PAW file, so only its shift is given, from a reference in the same supercell. Our own code aligns each cell with the perfect one by its far atoms' core levels, and takes out the potential of a charged defect's images, as Kumagai and Oba's point charges (Phys. Rev. B 89, 195205) in the crystal's calculated static permittivity. Bader charges are from critic2, with the smooth valence density summed in the whole density's basins, so they can differ from all-electron ones. The warm-ups start from neutral atoms' density, which in a charged cell draws a harmless warning from VASP's mixer (BRMIX).", "definitions": "A positive shift is to a higher binding energy. It's that between two peaks of one sample, with one Fermi level, in the limit of few defects. A defect that moves the Fermi level also moves all the peaks together, which isn't counted. A charged defect's own potential is counted, with no screening by free carriers or by a nearby defect of the other sign. The initial-state part is from the Kohn–Sham core level in the ground state, and the screening part is the rest, which is negative where the electrons screen the hole better than at the reference. The final state is the one that an SCF with a closed shell reached, and there are no satellites, widths or intensities. Few atoms lie beside a dilute defect, so a shift doesn't show that its peak could be seen. A small v is a vacancy.", "lab_check": "This method missed its lab check, whose mark was a mean miss of 25%. On 36 shifts of a host's atom with one or two known bonds changed, r²SCAN's mean miss was 0.63 eV, or 56% of the measured shifts' mean size (59% in HSE06 and 52% in PBEsol). Of the 34 that were measured at 0.3 eV or more, it gave 33 the right sign and 1 almost no shift, but it gave the smaller shift of Si–H in silicon the wrong sign. All are lines of O, C, Si, Ge or As, so no metal's line was checked, and none was measured at a lone defect in a bulk crystal. They are of the same bond at a surface, at an interface or in a film, where its strain, screening and charge differ. Our shift was too large in 13 of the 14 where our defect was charged (mostly O–H), and too small in 15 of the 22 where it was neutral. On 6 shifts between two forms of a guest, mostly in heavily doped or implanted samples, r²SCAN's mean miss was 2.55 eV (89%), with every sign right. Most of that miss is from two shifts in SiO₂ between forms of opposite charge, which it made about 2.5 times too large.", "known_error": "In our tests in r²SCAN, a cell about twice as large moved 35 shifts at 16 charged defects by a mean 0.02 eV (1.5% of their mean size) and at most 0.08, and 12 shifts at 6 neutral ones by a mean 0.04 eV (6%) and at most 0.15, at a deep defect in silicon. A cutoff of 600 eV with harder PAW files for the light elements moved 20 shifts by a mean 0.01 eV (0.7%). Like atoms' core levels in the perfect cells differ by up to 0.04 eV, and mostly by under 0.01, so a shift of under 0.1 eV means little. Searching 47 defects again, with three times the random moves, found a state that was over 0.1 eV lower at 5 of their 154 stable charges (3%), all in oxides.", "notes": ["In our tests on a few gas molecules, the frozen core of this PAW file for Al put two Al 2p shifts a mean 0.15 eV (12%) off all-electron ΔSCF's in PySCF."], "lines": [{"line": "Al 2p", "atom": "Al1", "which": "part of the defect itself, on no site of Al's own or sharing one", "neighbours_in_r²SCAN": "3 O at 1.90 to 1.92 Å and 2 Al at 2.23 to 2.30 Å", "against": "the line of Al in the perfect crystal", "shift_eV": {"r²SCAN": -4.54, "HSE06": -4.41, "PBEsol": -4.06}, "agreement_between_methods": "The three methods agree on the sign. They span 0.48 eV, or 11% of their mean size.", "parts_in_r²SCAN_eV": {"initial_state": -3.61, "screening": -0.93}, "alignment_and_images_included_in_r²SCAN_eV": -0.23, "reference_sites_in_r²SCAN": [{"neighbours": "6 O at 1.86 to 1.97 Å", "Bader_charge_e": 2.51}]}, {"line": "O 1s", "atom": "O17", "which": "the O whose bonds the defect changes most, or one of several such, which is on or near a site of its own, 3.3 Å from the nearest part of the defect", "neighbours_in_r²SCAN": "4 Al at 1.82 to 2.33 Å", "against": "the line of O in the perfect crystal", "shift_eV": {"r²SCAN": -1.03, "HSE06": -1.02, "PBEsol": -1.01}, "agreement_between_methods": "The three methods agree on the sign. They span 0.02 eV, or 2% of their mean size.", "parts_in_r²SCAN_eV": {"initial_state": -0.78, "screening": -0.25}, "alignment_and_images_included_in_r²SCAN_eV": -0.21, "reference_sites_in_r²SCAN": [{"neighbours": "4 Al at 1.86 to 1.97 Å", "Bader_charge_e": -1.67}]}, {"line": "O 1s", "atom": "O4", "which": "of the O at and around the defect, the one with the largest initial-state shift, which is on or near a site of its own, 1.9 Å from the nearest part of the defect", "neighbours_in_r²SCAN": "4 Al at 1.82 to 1.95 Å and 2 O at 2.32 to 2.38 Å", "against": "the line of O in the perfect crystal", "shift_eV": {"r²SCAN": -1.4, "HSE06": -1.38, "PBEsol": -1.3}, "agreement_between_methods": "The three methods agree on the sign. They span 0.10 eV, or 7% of their mean size.", "parts_in_r²SCAN_eV": {"initial_state": -1.13, "screening": -0.27}, "alignment_and_images_included_in_r²SCAN_eV": -0.23, "reference_sites_in_r²SCAN": [{"neighbours": "4 Al at 1.86 to 1.97 Å", "Bader_charge_e": -1.67}]}], "structure_in_r²SCAN": {"shape": "One Al lies between the sites, with 3 O at 1.90 to 1.92 Å and 2 Al at 2.23 to 2.30 Å. Of the host's other atoms, these have drawn apart: Al–O from 1.86 to 2.63 Å, Al–O from 1.86 to 2.64 Å and Al–O from 1.86 to 2.63 Å.", "largest_force_eV_per_Å": 0.02, "triplet_above_the_closed_shell_at_this_structure_and_k_point_eV": 2.14, "nearest_and_most_shifted_atoms": {"columns": "atom, x, y and z (Å from the defect's middle), and initial-state shift (eV; Al 2p and O 1s) from its own site in the perfect crystal, or for one of the defect's own atoms from its reference", "rows": ["Al1 0.000 0.000 0.000 -3.61", "O2 0.451 1.706 -0.713 -1.03", "O3 0.582 -1.674 -0.719 -0.81", "O4 1.584 0.040 1.093 -1.13", "Al5 -1.089 -0.051 -1.949 -2.60", "Al6 -0.825 -0.084 2.144 -1.94", "Al7 2.122 1.362 -0.068 -0.83", "Al8 1.960 -1.634 0.477 -0.71", "O9 -1.717 1.557 1.339 -1.07", "O10 -1.523 -1.791 1.331 -0.95", "O11 2.614 -0.141 -1.043 -0.77", "Al12 -0.513 2.728 0.519 -0.41", "O13 -2.657 -0.184 -0.989 -0.82", "Al14 -0.622 -2.871 -0.003 -0.25", "Al15 1.768 -1.358 -2.228 -0.34", "O16 1.122 2.609 1.392 -0.67", "O17 0.876 -0.086 -3.198 -0.78"]}, "primitive_cell_Å": ["-4.7596 0.0000 0.0000", "2.3798 -4.1219 0.0000", "-2.3798 1.3740 4.3321"], "supercell_matrix": [[-2, -3, -1], [0, 2, -1], [3, 0, -1]], "nearest_image_Å": 12.7}, "run_times": ["r²SCAN relaxation in VASP, with core levels and a triplet's single point (191 atoms): 616 s on 16 vCPUs (AMD EPYC).", "r²SCAN relaxation of the perfect cell in VASP, with core levels and Bader charges (190 atoms): 284 s on 16 vCPUs (AMD EPYC).", "r²SCAN single point in VASP, and its Bader charges in critic2, 2 runs (190 to 191 atoms): 142 to 226 s each on 16 vCPUs (AMD EPYC, Intel Xeon).", "r²SCAN single points without a core hole and with each, in VASP, from a semilocal warm-up, 3 runs (190 to 191 atoms): 305 to 516 s each on 16 vCPUs (AMD EPYC, Intel Xeon).", "HSE06 single point without a core hole, in VASP, from a semilocal warm-up, 2 runs (190 to 191 atoms): 925 to 979 s each on 16 vCPUs (AMD EPYC).", "HSE06 single point with a core hole, in VASP, from a semilocal warm-up, 5 runs (190 to 191 atoms): 716 to 1,205 s each on 16 vCPUs (AMD EPYC, Intel Xeon).", "PBEsol single points without a core hole and with each, in VASP, from a semilocal warm-up, 3 runs (190 to 191 atoms): 177 to 298 s each on 16 vCPUs (AMD EPYC).", "PBEsol single point without a core hole, in VASP, from a semilocal warm-up (190 atoms): 63 s on 16 vCPUs (Intel Xeon)."]}